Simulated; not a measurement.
{"formula": "Hg2CdZnS4", "space_group": "I-42m", "property": "refractive index and optical absorption", "method": {"name": "r²SCAN by independent particles, moved to HSE06's gap, without excitons, local fields, phonons or spin–orbit coupling", "program": "dft", "known_error": "In our tests on 54 crystals with direct gaps over 1.2 eV, it missed the refractive index measured below the gap by 3% on average, while Abbe numbers were about a quarter too high, and absorption near the edge was often only half the measured."}, "notes": ["If p, d or f levels of Hg form a band edge, spin–orbit coupling mixes them, which can shrink the spread between polarisations.", "The onsets share the error of HSE06's gap. In our tests on 150 semiconductors to which it gave 1 to 4 eV, HSE06 missed the measured gap by 0.3 eV on average, and was up to about 1 eV too narrow in ionic ones."], "caution": "The crystal's structure or ground state is in some doubt; see the notes after the results.", "structure": {"cell": {"a": 5.783, "c": 11.514}, "sites": [["Hg", "4d", 0, 0.5, 0.25], ["Cd", "2a", 0, 0, 0], ["Zn", "2b", 0, 0, 0.5], ["S", "8i", 0.2349, 0.2349, 0.3835]], "relaxed_in": "r²SCAN", "starting_structure": "a calculated one from the Alexandria database"}, "values": {"refractive_index_at_long_wavelengths": 2.56, "electronic_permittivity": 6.58, "refractive_index_at_589_nm": 2.73, "refractive_index_at_589_nm_by_polarisation": {"across c": 2.72, "along c": 2.76}, "birefringence_at_long_wavelengths": 0.001, "birefringence_at_589_nm": 0.045, "abbe_number": null, "onset_of_direct_absorption_at_1_per_μm_eV": 1.4, "onset_above_band_gap_eV": 0.03, "onset_of_direct_absorption_at_10_per_μm_eV": 2.67, "direct_absorption_at_589_nm_per_μm": 6.8, "efficiency_of_an_ideal_solar_cell_0.5_μm_thick_by_direct_absorption_percent": 31.9}, "ground_state": {"method": "r²SCAN", "program": "dft", "energy_above_hull_meV_per_atom": 24, "magnetic_order": "none"}, "notes_on_the_results": {"notes": ["Every transition is moved up by 0.60 eV, which makes the least direct gap 1.37 eV, as in HSE06. That is also its band gap.", "The transition across r²SCAN's least direct gap, at Γ, is allowed: its Kane energy 2|p|²/m is 5.2 eV, as a mean over polarisations (7.8 across c and 0.00 along c). That is summed over the 2 transitions within about 0.03 eV of the lowest. Another strong transition lies only 0.12 eV higher, and isn't counted.", "Some polarisation reaches 1 per μm at 1.38 eV, and at 1.50 eV all of them do, a spread of 0.12 eV. By axis, it is first reached at 1.38 eV across c and 1.50 eV along c.", "Up to 8 eV, the mean ε₂, smoothed, has peaks of 6.8 at 3.8 eV and 8.9 at 6.7 eV.", "Light of 589 nm lies above the direct gap, so the index there is the real part of a complex one, which we haven't tested and which can change fast with the wavelength. The mean index doesn't rise from 656 nm to 486, where it is 2.75 and 2.73, so it has no Abbe number.", "Sunlight (AM1.5G) offers 34.1 mA/cm² above the band gap of 1.37 eV, of which a film 500 nm thick on a mirror, with no reflection at its front, absorbs 32.3. With only the radiative loss of a perfect absorber with that gap, a film's efficiency would be 31.9%.", "The remaining notes are on the crystal's structure and ground state.", "Without spin–orbit coupling, a narrow gap in r²SCAN of a compound of Sb, Te, Hg or Tl can be too wide as well as too narrow."]}, "run_times": {"this_property": ["HSE06 single point (8 atoms, 75 k-points): 32 s on 16 vCPUs (AMD EPYC).", "r²SCAN single point with independent-particle optics, 2 runs (8 atoms, 200 k-points): 12 s (1 k-point for the optics, 13 empty bands) and 2.1 min (36 empty bands) on 4 vCPUs (AMD EPYC).", "Together these used 18 vCPU-minutes."]}}